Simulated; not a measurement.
{"formula": "Rb3Sc(OH)6", "space_group": "R-3c", "property": "lattice thermal conductivity", "of": {"temperature_K": 300}, "method": {"name": "harmonic phonons by finite displacements in r²SCAN", "program": "Our DFT code for the forces and phonopy 4.13 for the interpolation, with our own scripts for the force constants and sums", "known_error": "In our tests of r²SCAN, 11 of 136 crystals with a measured structure had an imaginary mode, and in 7 crystals whose lowest mode was at 20i to 73i cm⁻¹, VASP's lay within 9 cm⁻¹ of it."}, "notes": ["The remaining notes are on the crystal's structure and ground state.", "The gap in r²SCAN is typically 20 to 30% too narrow, by our tests."], "caution": "Some of these results are doubtful; see the notes after them.", "values": {"conductivity_W_per_m_K": null}, "structure": {"cell": {"a": 11.376, "c": 11.408}, "sites": [["Rb", "18e", 0.3792, 0, 0.25], ["Sc", "6b", 0, 0, 0], ["O", "36f", 0.0162, 0.1603, 0.3913], ["H", "36f", 0.0563, 0.158, 0.3177]], "relaxed_in": "r²SCAN", "starting_structure": "a calculated one from the Materials Project"}, "ground_state": {"method": "r²SCAN", "program": "our DFT code", "energy_above_hull_meV_per_atom": 10, "magnetic_order": "none"}, "notes_on_the_results": {"notes": ["No conductivity was calculated, since the Boltzmann equation needs every phonon to be real.", "There are imaginary modes at 2 of the 4 wavevectors that were calculated. The lowest calculated mode is 82i cm⁻¹ at Γ. It has 53% of its kinetic energy on O, 21% on Rb and 19% on H. H moves furthest. So the crystal would distort at 0 K, unless zero-point motion prevents it. Heat can make such a structure stable, which harmonic phonons can't show."]}, "run_times": {"this_property": ["Our DFT code, r²SCAN single point (32 atoms, 24 k-points): 9 s on 4 vCPUs (AMD EPYC).", "Our DFT code, r²SCAN single point, 77 runs: from 8 s (32 atoms, 24 k-points) to 22 s (64 atoms, 12 k-points) on 16 vCPUs, summing to 21 min.", "Our DFT code, r²SCAN DFPT permittivity and Born charges with their ground state (32 atoms, 3×3×3 k-mesh, further k-points of its own for the field's response): 20 s on 16 vCPUs (AMD EPYC).", "phonopy, phonon spectrum and thermal properties from given force constants (32 atoms): 6 s on 4 vCPUs (AMD EPYC).", "phonopy, phonon density of states from given force constants (32 atoms): 3 s on 4 vCPUs (AMD EPYC).", "Together these used 5.6 vCPU-hours."]}}